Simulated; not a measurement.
{"series": "Al adatoms on free-standing monolayers", "what_changes": "the monolayer", "about": "These values are gathered from the members' own records, and the series may have further members that aren't given here. A pair of members is compared in the methods that have both. The methods disagree on it if two put it in opposite orders, each by more than any stated margin, and it's otherwise too close to tell if one is within that margin. Signs are counted likewise. A percentage is null where the mean size is within the margin. Agreement between methods doesn't show that they're right.", "quantities": [{"quantity": "barrier for hopping, in the easiest direction, in eV", "methods_and_checks": ["Plane-wave PAW in the DFT code. Sites and paths were searched on a learned potential that was corrected to each member's first method, and were converged in every semilocal one, while any hybrid's values are single points. A barrier for hopping is the highest saddle on the lowest route that was found from the adatom's lowest site to a copy of it, less that site's energy. On flat faces, mostly of metals, r²SCAN+rVV10's barriers have a median error of 26% against 87 measurements, which misses our mark of 20%. Only 9 of them weren't on metals."], "members": [{"member": "graphene", "r²SCAN+rVV10": 0.102, "rev-vdW-DF2": 0.093, "PBEsol": 0.138}, {"member": "monolayer 1T-HfSe₂", "note": "Its own record lists a doubt.", "r²SCAN+rVV10": 0.174, "rev-vdW-DF2": 0.156, "PBEsol": 0.236, "HSE06": 0.165}, {"member": "monolayer 1T-HfS₂", "note": "Its own record lists a doubt.", "r²SCAN+rVV10": 0.162, "rev-vdW-DF2": 0.144, "PBEsol": 0.229, "HSE06": 0.144}, {"member": "monolayer 1T-PtSe₂", "note": "Its own record lists a doubt.", "r²SCAN+rVV10": 0.325, "rev-vdW-DF2": 0.297, "PBEsol": 0.363, "HSE06": 0.226}, {"member": "monolayer 1T-SnS₂", "note": "Its own record lists a doubt.", "r²SCAN+rVV10": 1.535, "rev-vdW-DF2": 1.334, "PBEsol": 1.245, "HSE06": 1.551}, {"member": "monolayer 1T-ZrS₂", "note": "Its own record lists a doubt.", "r²SCAN+rVV10": 0.22, "rev-vdW-DF2": 0.187, "PBEsol": 0.3, "HSE06": 0.167}, {"member": "monolayer MoSe₂", "note": "Its own record lists a doubt.", "r²SCAN+rVV10": 0.236, "rev-vdW-DF2": 0.2, "PBEsol": 0.267, "HSE06": 0.25}, {"member": "monolayer MoS₂", "note": "Its own record lists a doubt.", "r²SCAN+rVV10": 0.202, "rev-vdW-DF2": 0.186, "PBEsol": 0.243, "HSE06": 0.15}, {"member": "monolayer MoTe₂", "note": "Its own record lists a doubt.", "r²SCAN+rVV10": 0.258, "rev-vdW-DF2": 0.172, "PBEsol": 0.247, "HSE06": 0.274}, {"member": "monolayer WSe₂", "note": "Its own record lists a doubt.", "r²SCAN+rVV10": 0.169, "rev-vdW-DF2": 0.172, "PBEsol": 0.235, "HSE06": 0.133}, {"member": "monolayer WS₂", "note": "Its own record lists a doubt.", "r²SCAN+rVV10": 0.163, "rev-vdW-DF2": 0.158, "PBEsol": 0.212, "HSE06": 0.126}, {"member": "monolayer h-BN", "r²SCAN+rVV10": 0.028, "rev-vdW-DF2": 0.031, "PBEsol": 0.053, "HSE06": 0.02}], "agreement": {"margin": 0.02, "all methods": {"on_each_member's_sign": {"agree": 11, "disagree": 0, "too_close_to_tell": 1}, "on_each_pair's_order": {"agree": 43, "disagree": 5, "too_close_to_tell": 18}}, "rev-vdW-DF2 against r²SCAN+rVV10": {"on_each_member's_sign": {"agree": 12, "disagree": 0}, "on_each_pair's_order": {"agree": 49, "disagree": 1, "too_close_to_tell": 16}, "mean_difference": -0.037, "mean_absolute_difference_as_percent_of_the_mean_size": 12.8, "mean_absolute_difference_in_changes_between_members_as_percent_of_their_mean_size": 17.3}, "PBEsol against r²SCAN+rVV10": {"on_each_member's_sign": {"agree": 12, "disagree": 0}, "on_each_pair's_order": {"agree": 49, "disagree": 1, "too_close_to_tell": 16}, "mean_difference": 0.0162, "mean_absolute_difference_as_percent_of_the_mean_size": 22.3, "mean_absolute_difference_in_changes_between_members_as_percent_of_their_mean_size": 26.5}, "HSE06 against r²SCAN+rVV10": {"on_each_member's_sign": {"agree": 10, "disagree": 0, "too_close_to_tell": 1}, "on_each_pair's_order": {"agree": 41, "disagree": 2, "too_close_to_tell": 12}, "mean_difference": -0.0242, "mean_absolute_difference_as_percent_of_the_mean_size": 10.3, "mean_absolute_difference_in_changes_between_members_as_percent_of_their_mean_size": 13.1}}}, {"quantity": "adsorption energy, in eV", "methods_and_checks": ["Plane-wave PAW in the DFT code. Sites and paths were searched on a learned potential that was corrected to each member's first method, and were converged in every semilocal one, while any hybrid's values are single points. An adsorption energy is from the clean slab and the free atom, and is negative where the atom binds. Against 26 measured adsorption energies of metal atoms, nearly all on metals, r²SCAN+rVV10's median error is 26% (0.53 eV; always guessing the measured median gives 15%), and it binds too strongly in 21. That misses our mark of 10%."], "members": [{"member": "graphene", "r²SCAN+rVV10": -1.012, "rev-vdW-DF2": -1.105, "PBEsol": -1.264}, {"member": "monolayer 1T-HfSe₂", "note": "Its own record lists a doubt.", "r²SCAN+rVV10": -2.302, "rev-vdW-DF2": -2.431, "PBEsol": -2.764, "HSE06+D3(BJ)": -2.378}, {"member": "monolayer 1T-HfS₂", "note": "Its own record lists a doubt.", "r²SCAN+rVV10": -2.384, "rev-vdW-DF2": -2.537, "PBEsol": -2.856, "HSE06+D3(BJ)": -2.396}, {"member": "monolayer 1T-PtSe₂", "note": "Its own record lists a doubt.", "r²SCAN+rVV10": -2.016, "rev-vdW-DF2": -2.038, "PBEsol": -2.25, "HSE06+D3(BJ)": -1.943}, {"member": "monolayer 1T-PtS₂", "note": "Its own record lists a doubt, and the adatom is only metastable on the surface. A rearranged structure has an adsorption energy of -4.61 eV in r²SCAN+rVV10.", "r²SCAN+rVV10": -2.38, "rev-vdW-DF2": -2.104, "PBEsol": -2.4, "HSE06+D3(BJ)": -2.555}, {"member": "monolayer 1T-SnS₂", "note": "Its own record lists a doubt.", "r²SCAN+rVV10": -3.734, "rev-vdW-DF2": -3.841, "PBEsol": -3.99, "HSE06+D3(BJ)": -3.605}, {"member": "monolayer 1T-ZrS₂", "note": "Its own record lists a doubt.", "r²SCAN+rVV10": -2.708, "rev-vdW-DF2": -2.817, "PBEsol": -3.162, "HSE06+D3(BJ)": -2.653}, {"member": "monolayer MoSe₂", "note": "Its own record lists a doubt.", "r²SCAN+rVV10": -1.388, "rev-vdW-DF2": -1.367, "PBEsol": -1.547, "HSE06+D3(BJ)": -1.66}, {"member": "monolayer MoS₂", "note": "Its own record lists a doubt.", "r²SCAN+rVV10": -1.529, "rev-vdW-DF2": -1.52, "PBEsol": -1.668, "HSE06+D3(BJ)": -1.715}, {"member": "monolayer MoTe₂", "note": "Its own record lists a doubt.", "r²SCAN+rVV10": -1.44, "rev-vdW-DF2": -1.334, "PBEsol": -1.564, "HSE06+D3(BJ)": -1.829}, {"member": "monolayer WSe₂", "note": "Its own record lists a doubt.", "r²SCAN+rVV10": -1.003, "rev-vdW-DF2": -1.072, "PBEsol": -1.244, "HSE06+D3(BJ)": -1.151}, {"member": "monolayer WS₂", "note": "Its own record lists a doubt.", "r²SCAN+rVV10": -1.095, "rev-vdW-DF2": -1.18, "PBEsol": -1.321, "HSE06+D3(BJ)": -1.197}, {"member": "monolayer h-BN", "r²SCAN+rVV10": -0.297, "rev-vdW-DF2": -0.323, "PBEsol": -0.358, "HSE06+D3(BJ)": -0.429}], "agreement": {"margin": 0.02, "all methods": {"on_each_member's_sign": {"agree": 13, "disagree": 0}, "on_each_pair's_order": {"agree": 72, "disagree": 4, "too_close_to_tell": 2}}, "rev-vdW-DF2 against r²SCAN+rVV10": {"on_each_member's_sign": {"agree": 13, "disagree": 0}, "on_each_pair's_order": {"agree": 74, "disagree": 2, "too_close_to_tell": 2}, "mean_difference": -0.0293, "mean_absolute_difference_as_percent_of_the_mean_size": 5.2, "mean_absolute_difference_in_changes_between_members_as_percent_of_their_mean_size": 11.8}, "PBEsol against r²SCAN+rVV10": {"on_each_member's_sign": {"agree": 13, "disagree": 0}, "on_each_pair's_order": {"agree": 74, "disagree": 1, "too_close_to_tell": 3}, "mean_difference": -0.238, "mean_absolute_difference_as_percent_of_the_mean_size": 13.3, "mean_absolute_difference_in_changes_between_members_as_percent_of_their_mean_size": 16.1}, "HSE06+D3(BJ) against r²SCAN+rVV10": {"on_each_member's_sign": {"agree": 12, "disagree": 0}, "on_each_pair's_order": {"agree": 63, "disagree": 1, "too_close_to_tell": 2}, "mean_difference": -0.103, "mean_absolute_difference_as_percent_of_the_mean_size": 7.9, "mean_absolute_difference_in_changes_between_members_as_percent_of_their_mean_size": 16.5}}}]}